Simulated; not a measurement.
{"formula": "NaSb", "space_group": "P2_1/c", "property": "the band gap as a Kohn–Sham gap plus an explicit derivative discontinuity", "method": {"name": "the GLLB-SC potential, starting from the crystal as relaxed in r²SCAN+rVV10", "program": "GPAW 26.7.0", "run_in": "GLLB-SC", "in_general": "Kuisma and colleagues' potential (2010) models exact exchange, and jumps when an electron is added. It runs self-consistently on the ground state's structure, in any antiferromagnetic order, without spin–orbit coupling. Against measured gaps (Tran and Blaha's list, 2017), at measured cells, ours err by 0.35 eV without bias for 29 common s–p semiconductors. They average 0.8 eV too high for 19 wide-gap insulators, and 0.9 too low for four copper(I) compounds. GPAW gives the levels and the discontinuity, and our own scripts find the band edges. Any check in JDFTx uses pseudopotentials from an atomic solver of our own, since it can't read GPAW's files."}, "structure": {"cell": {"a": 6.731, "b": 6.299, "c": 12.37, "beta": 117.12}, "sites": [["Na", "4e", 0.23, 0.0999, 0.3263], ["Na", "4e", 0.233, 0.6625, 0.5404], ["Sb", "4e", 0.2911, 0.1617, 0.6036], ["Sb", "4e", 0.3049, 0.598, 0.2966]], "relaxed_in": "r²SCAN+rVV10", "starting_structure": "a measured one from the Crystallography Open Database"}, "values": {"band_gap_in_GLLB-SC_in_eV": 1.11, "excess_of_the_least_direct_gap_over_the_band_gap_in_GLLB-SC_in_eV": 0.18}, "notes_on_the_results": {"notes": ["Band gap in GLLB-SC, by GPAW, on the structure that r²SCAN+rVV10 gave: 1.11 eV, indirect, from a point near k = (0.45, 0.39, 0.03) to a point near k = (0.27, 0, −0.07). The least direct gap is 1.29 eV, at a point near k = (0.25, 0, 0.03). Here k is in the reciprocal axes of the conventional cell.", "The Kohn–Sham levels lie 0.72 eV apart, and the derivative discontinuity raises the empty ones by 0.39 eV.", "Band gap in r²SCAN+rVV10 itself, by our DFT code in the ground state: 0.69 eV, indirect, from a point near k = (0.45, 0.39, 0.03) to a point near k = (0.26, 0, −0.06)."]}, "run_times": {"this_calculation": ["GPAW, GLLB-SC ground state and band-edge search (16 atoms, 48 k-points): 11 min on 16 vCPUs (AMD EPYC)."]}}